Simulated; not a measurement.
{"formula": "Rb4AgU3S8", "space_group": "R-3m", "property": "magnetic ground state among collinear orders", "method": {"name": "r²SCAN+rVV10", "program": "dft", "known_error": "On compounds of Ce, Yb and the actinides in our tests, it told rightly whether a magnet has a net moment or is an antiferromagnet in 29 of 41, and gave moments to 30 of 43 that have no magnetic order. Its competing phases and elements may have used any of our builds. Put on one zero, their energies agreed within 0.13 meV per atom in nine of ten, but about one magnetic run in fifty ended in another state."}, "notes": ["The moments are spins alone, and a site's is that within a sphere whose radius is about 0.4 of its atom's shortest bond.", "A label such as S1 counts that element's sites, in the structure's order.", "The values with spin–orbit coupling rest on a further run, with no atom moved and the spins started along c. All the others leave it out. A small change in an actinide's spin doesn't show that the coupling matters little.", "The polarisation is averaged over about 0.1 eV.", "A partly filled 5f shell has several states in r²SCAN, and a calculation can end in one that is up to 0.1 eV per atom above the lowest, with another gap and another ranking of the magnetic orders.", "The moments on uranium are the spins alone, without the orbital moment, which opposes the spin and is usually as large or larger. The real moments on uranium, and their order, may be quite different, or they may vanish.", "r²SCAN+rVV10 can give a metal moments that are too large, or that the real one lacks, and can choose the wrong order."], "caution": "Some of these results are doubtful; see the notes after them.", "values": {"magnetic_order": "ferromagnetic", "kind_of_order_is_decided_in_this_method": false, "net_moment_μB_per_formula_unit": 7.0, "magnetisation_T": 0.19, "site_moments_μB": {"U": 2.16, "S1": -0.05, "S2": -0.06}, "spin_polarisation_at_fermi_level_percent": 100, "whole_band_gap_of_the_insulating_spin_eV": 2.21, "with_spin_orbit": {"sizes_of_spin_moments_μB": {"U": 2.02}, "net_spin_moment_μB_per_formula_unit": 6.65}, "without_it_on_the_same_k_points": {"sizes_of_spin_moments_μB": {"U": 2.16}, "net_spin_moment_μB_per_formula_unit": 7.0}, "list_of_orders": [{"order": "parallel spins", "energy_meV_per_magnetic_atom": 0}, {"order": "spins opposed in none of the U–U pairs at 4.09 Å and all at 7.95 Å", "energy_meV_per_magnetic_atom": 0.0}, {"order": "spins opposed in 1/3 of the U–U pairs at 4.09 Å and 1/3 at 7.95 Å", "energy_meV_per_magnetic_atom": 65}, {"order": "spins opposed in 1/3 of the U–U pairs at 4.09 Å and 5/6 at 7.95 Å", "energy_meV_per_magnetic_atom": 65}]}, "structure": {"cell": {"a": 8.174, "c": 22.769}, "sites": [["Rb", "3a", 0, 0, 0], ["Rb", "9e", 0.5, 0, 0], ["Ag", "3b", 0, 0, 0.5], ["U", "9d", 0.5, 0, 0.5], ["S", "6c", 0, 0, 0.2318], ["S", "18h", 0.1597, 0.8403, 0.102]], "relaxed_in": "r²SCAN+rVV10", "starting_structure": "a calculated one from the Alexandria database"}, "ground_state": {"method": "r²SCAN+rVV10", "program": "dft", "energy_above_hull_meV_per_atom": 43}, "notes_on_the_results": {"notes": ["By their coarse meshes of k-points, the list's energies can be several meV off.", "The magnetic order is undecided, since the lowest states are too close to rank with confidence. One of them has opposed spins and no net moment, and the values are for another.", "This is the lowest state found from seven collinear starts. The list's distances and energies, per U, are from rougher runs with fewer k-points, on the structure relaxed from parallel spins. With the full k-points, and relaxed only where that promised a gain, the best other state lies within 0.1 meV per U of it. The list leaves out further states, from +79 up.", "It is a half-metal, with its gap in the minority spin. r²SCAN puts the filled 5f levels of uranium too high and the empty ones too low, which can close a gap, and then makes its magnetic order and spin polarisation unreliable."]}}